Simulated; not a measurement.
{"formula": "Th2H2TeSe2", "space_group": "R-3m", "property": "refractive index and optical absorption", "method": {"name": "r²SCAN+rVV10 by independent particles, moved to HSE06's gap, without excitons, local fields, phonons or spin–orbit coupling", "program": "dft", "known_error": "In our tests on 54 crystals with direct gaps over 1.2 eV, it missed the refractive index measured below the gap by 3% on average, while Abbe numbers were about a quarter too high, and absorption near the edge was often only half the measured."}, "notes": ["Local fields would lower the index and the absorption most for light polarised perpendicular to its layers. In our tests on four layered semiconductors, that index less the one within the layers was 0.2 to 0.6 too high, so a large birefringence may be half the real one, and a small one many times too small or of the wrong sign.", "The onsets share the error of HSE06's gap. In our tests on 150 semiconductors to which it gave 1 to 4 eV, HSE06 missed the measured gap by 0.3 eV on average, and was up to about 1 eV too narrow in ionic ones.", "The remaining notes are on the crystal's structure and ground state.", "The gap in r²SCAN+rVV10 is typically 20 to 30% too narrow, by our tests."], "caution": "Some of these results are doubtful; see the notes after them.", "structure": {"cell": {"a": 4.111, "c": 33.171}, "sites": [["Th", "6c", 0, 0, 0.2638], ["H", "6c", 0, 0, 0.3964], ["Te", "3a", 0, 0, 0], ["Se", "6c", 0, 0, 0.1196]], "relaxed_in": "r²SCAN+rVV10", "starting_structure": "a calculated one from the Alexandria database"}, "values": {"refractive_index_at_long_wavelengths": 2.78, "electronic_permittivity": 7.73, "refractive_index_at_589_nm": 3.01, "refractive_index_at_589_nm_by_polarisation": {"across c": 3.02, "along c": 3.0}, "birefringence_at_long_wavelengths": 0.036, "birefringence_at_589_nm": 0.025, "abbe_number": 9.5, "onset_of_direct_absorption_at_1_per_μm_eV": 3.2, "onset_above_band_gap_eV": 0.16, "onset_of_direct_absorption_at_10_per_μm_eV": 3.38, "direct_absorption_at_589_nm_per_μm": 0, "efficiency_of_an_ideal_solar_cell_0.5_μm_thick_by_direct_absorption_percent": 2.6}, "ground_state": {"method": "r²SCAN+rVV10", "program": "dft", "energy_above_hull_meV_per_atom": 32, "magnetic_order": "none"}, "notes_on_the_results": {"notes": ["Every transition is moved up by 0.50 eV, which makes the least direct gap 3.19 eV, as in HSE06. The band gap in HSE06 is 3.04 eV, and without phonons nothing is absorbed between the two.", "The transition across r²SCAN+rVV10's least direct gap, at Γ, is allowed: its Kane energy 2|p|²/m is 1.44 eV, as a mean over polarisations (0.00 across c and 4.3 along c).", "The polarisations' onsets lie close together: their spread, from where one reaches 1 per μm to where all do, is 0.06 eV.", "Up to 10 eV, the mean ε₂, smoothed by 0.1 eV, has peaks of 16 at 4.3 eV, 8.3 at 6.1 eV and 9.3 at 7.3 eV.", "Sunlight (AM1.5G) offers 1.6 mA/cm² above the band gap of 3.04 eV, of which a film 500 nm thick on a mirror, with no reflection at its front, absorbs 1.1 by direct transitions. With only the radiative loss of a perfect absorber with that gap, a film's efficiency would be 2.6%.", "Spin–orbit coupling, which is left out, narrows the least direct gap by 0.12 eV, and may move the onsets by as much."]}, "run_times": {"this_property": ["HSE06 single point with band energies (7 atoms, 100 k-points, bands at 6 k-points): 14 s on 16 vCPUs (AMD EPYC).", "r²SCAN+rVV10 single point with independent-particle optics (7 atoms, 98 k-points, 92 bands, k·p interpolation between the k-points): 45 s on 4 vCPUs (Intel Xeon).", "r²SCAN+rVV10 single point with independent-particle optics (7 atoms, 98 k-points, 1 k-point for the optics, 39 empty bands): 18 s on 4 vCPUs (Intel Xeon).", "Together these used 7.9 vCPU-minutes."]}}